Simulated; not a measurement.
{"step": "AlH(N(CH3)2)2* → Al(N(CH3)2)2* + H*", "face": "NiAl(100)", "about": "Part of a network of reactions for the thermal atomic layer deposition of NiAl on itself. The slab was cut from the crystal at rev-vdW-DF2's lattice (a = 2.881 Å), and is 8.6 Å thick, with its lowest 57% of atoms held and Al outermost. In rev-vdW-DF2 its surface energy is 26% above that of the lowest face that was tried, (110), at chemical potentials midway between those of the film's equilibria with its two neighbouring solids. In rev-vdW-DF2's tests of this slab with Cl, CO and an adatom, a finer k-mesh than the energies' moved an energy of adsorption by up to 0.02 eV (1.4%), a wider cell (where the site was the same) by 0.007 eV (0.4%), and more held layers by 0.03 eV (1.9%), where the percentages are of those energies' mean size.", "method": "Plane-wave PAW DFT in our DFT code. rev-vdW-DF2 made the structures and vibrations, from starts that learned potentials proposed, and r²SCAN+rVV10, optB88-vdW and RPBE are single points on those structures. optB88-vdW is close kin to rev-vdW-DF2, so their agreement shows little, and RPBE has no dispersion, so it binds large fragments too weakly. A star marks what is adsorbed. Each fragment is alone in its cell on a clean face, where a film that grows is crowded and rough. Energies are electronic, with no zero-point energy unless they say so. The slab is Al48Ni36, with its lowest 48 atoms held, in a cell of 1.00 nm² by 27.5 Å, with a dipole correction. Its k-mesh is 2×2 shifted for structures and 3×3 shifted for energies, which are extrapolated from a Gaussian smearing of 0.2 eV. Each energy had a search for lower electronic states. rev-vdW-DF2's also tested for a magnet, and the other methods have spin only where it found one. Wavenumbers are with the slab held still, so by the reduced mass the stretch of a bond to one of its atoms is too low, by up to about half where that atom is much the lighter. Reactants and products are each at their lowest found, and apart, from runs that aren't among those timed here. Free molecules and solids were relaxed in rev-vdW-DF2 too, in cells and meshes of their own, and each method has one cutoff for them and the slab. Atoms count as bonded within 1.22 times the sum of their covalent radii plus 0.1 Å, and hollows of different stacking aren't told apart.", "search": "The learned potential PET-MAD began 18 scans and 40 guesses with the bonds half made, and refined the lowest, which it also tried at 24 other places. Another learned potential climbed from 32 copies of the lowest tops. DFT tried 1 of the lowest paths, and a lower one may exist. Moves between sites and conformers are taken to be faster than the step. One calculator jumped between all these structures, which is the likely cause of any warning on its trajectory's energy.", "known_errors": ["Against 15 barriers of small molecules on Ru, Rh, Ir and NiAl, derived from measurements (three are those of functionals that match molecular beams, one of them RPBE), the mean absolute error was 0.41 eV (46% of the mean size) in rev-vdW-DF2, 0.50 (55%) in r²SCAN+rVV10, 0.35 (39%) in optB88-vdW and 0.16 (18%) in RPBE. On average rev-vdW-DF2 put the 7 from the gas 0.56 eV (77%) too low, the 5 splittings on the surface 0.29 eV (31%) too low and the 3 recombinations 0.28 eV (22%) too high. In rev-vdW-DF2, 29 differences between them of over 0.2 eV (0.87 on average) were 58% off, and 86% had the right sign. So rev-vdW-DF2 missed our pass mark (0.2 eV and 25%, with differences under 50% off and 85% right in sign). RPBE met it. Trends between faces are barely tested. No measured case had a halogen, a precursor or a large ligand, or was on Mo or a silicide.", "In all 26 whole reactions that were checked against tabulated enthalpies (of metal halides, carbonyls and RuO₄), all four methods put the way from the gaseous precursor to the film too far uphill, by a mean 1.6 to 1.9 eV a molecule (47% to 57% of the mean size). Their spread doesn't show this error, and how it's shared among the steps is unknown.", "A random 162 steps were searched again on PET-MAD alone, about three times as hard and from another seed. In rev-vdW-DF2 its top was over 0.1 eV lower (about 14% of a typical barrier) in 24, and that much higher in 11. Only 10 of the lower ones were converged saddles that lead to the products, and those were at most 0.5 eV lower.", "As a test of the program alone, VASP made r²SCAN+rVV10 single points on the same structures for 1099 steps of smaller fragments without spin. Its barriers differed from our DFT code's by a mean 0.004 eV (0.6% of their mean size), and by at most 0.03."], "outcome": "The top is a saddle that was converged on DFT's forces, with a negative curvature along its mode. DFT relaxations from its two sides gave the structures before and after it. Those could stop at 0.05 eV/Å, so either may be a shelf and no true minimum.", "top_above_the_reactants_eV": {"rev-vdW-DF2": 0.53, "r²SCAN+rVV10": 0.53, "optB88-vdW": 0.6, "RPBE": 0.48, "range": "0.12 eV, 22% of their mean size (0.07 eV without RPBE)"}, "top_above_the_free_molecule_eV": {"rev-vdW-DF2": -2.91, "r²SCAN+rVV10": -3.17, "optB88-vdW": -2.93, "RPBE": -1.47, "range": "1.70 eV, 65% of their mean size (0.26 eV without RPBE)", "signs": "agree"}, "reaction_energy_eV": {"rev-vdW-DF2": 0.09, "r²SCAN+rVV10": 0.05, "optB88-vdW": 0.16, "RPBE": -0.02, "range": "0.18 eV, of values near zero (0.11 eV without RPBE)", "signs": "too near zero to tell"}, "rates": {"about": "By transition-state theory, at kT/h over the highest in free energy of the top and the two sides, with no tunnelling, diffusion or count of equivalent paths. Where two fragments meet, a constant is per site, and is to be multiplied by both coverages. The adsorbate's atoms vibrate harmonically on a rigid slab, with imaginary modes and those under 50 cm⁻¹ raised to that, which understates the entropy of what is loosely bound.", "°C": [200, 300, 400], "forward": {"rev-vdW-DF2_zero_point_change_to_the_top_eV": -0.04, "rev-vdW-DF2_prefactor_over_the_top_at_300_°C_per_s": "1.0e+13", "log10_rate_constant_per_s": {"rev-vdW-DF2": [7.7, 8.7, 9.4], "r²SCAN+rVV10": [7.8, 8.7, 9.4], "optB88-vdW": [7.0, 8.1, 8.9], "RPBE": [8.3, 9.2, 9.8], "range": [1.3, 1.1, 0.9], "range_without_RPBE": [0.8, 0.6, 0.5]}}, "backward": {"rev-vdW-DF2_zero_point_change_to_the_top_eV": -0.03, "rev-vdW-DF2_prefactor_over_the_top_at_300_°C_per_s": "5.7e+12", "log10_rate_constant_per_s": {"rev-vdW-DF2": [8.3, 9.1, 9.6], "r²SCAN+rVV10": [7.9, 8.7, 9.4], "optB88-vdW": [8.3, 9.1, 9.6], "RPBE": [7.7, 8.6, 9.2], "range": [0.6, 0.5, 0.4], "range_without_RPBE": [0.4, 0.4, 0.2]}}, "from_the_gas": {"about": "Of an ideal gas that is trapped at every collision, and then either leaves or takes this step, on 15 sites a nm².", "collisions_per_site_and_s_at_10_Pa": [7500.0, 6800.0, 6300.0], "log10_chance_per_collision": {"rev-vdW-DF2": [0.0, 0.0, 0.0], "r²SCAN+rVV10": [0.0, 0.0, 0.0], "optB88-vdW": [0.0, 0.0, 0.0], "RPBE": [0.0, 0.0, 0.0], "range": [0.0, 0.0, 0.0], "range_without_RPBE": [0.0, 0.0, 0.0]}}}, "in_rev-vdW-DF2": {"apart": {"AlH(N(CH3)2)2*": "Al to 3 Al; N to 1 Al (×2)", "Al(N(CH3)2)2*": "Al to 4 Al and 1 Ni; N to 1 Al (×2)", "H*": "H to 1 Al"}, "along_the_path": {"before": {"eV_against_the_top_on_the_structures_mesh": -0.52, "parting_Al1–H20_Å": 1.81, "bonded": "Al to 4 Al and 1 Ni; N to 1 Al (×2); H to 1 Al"}, "top": {"eV_against_the_top_on_the_structures_mesh": 0.0, "parting_Al1–H20_Å": 3.35, "bonded": "Al to 4 Al and 1 Ni; N to 1 Al (×2); H to 1 Al"}, "after": {"eV_against_the_top_on_the_structures_mesh": -0.05, "parting_Al1–H20_Å": 3.68, "bonded": "Al to 4 Al and 1 Ni; N to 1 Al (×2); H to 2 Al"}}, "at_the_top": {"bonds_to_the_slab_Å": {"Al1–Al(s)": [2.47, 2.67, 2.69, 2.95], "Al1–Ni(s)": [2.53], "N6–Al(s)": [2.09], "N15–Al(s)": [2.1], "H20–Al(s)": [1.68]}, "own_bonds_Å": {"Al1–N6": 1.94, "C2–N6": 1.48, "N6–C7": 1.48, "Al1–N15": 1.94, "C11–N15": 1.48, "N15–C16": 1.49}, "bader_charge_e": "not given, as its basins were doubtful", "work_function_eV": {"clean": 4.22, "with_it": 3.2}, "d_band_centre_of_the_bonded_atoms_when_clean_eV": -1.98, "largest_move_of_a_slab_atom_Å": 0.44, "wavenumbers_cm-1": "401i 100 113 118 127 137 155 190 199 212 237 244 252 261 269 283 354 372 412 429 502 564 661 888 890 1007 1011 1075 1076 1088 1090 1132 1134 1203 1204 1378 1381 1406 1408 1413 1415 1430 1432 1432 1437 1447 1450 1466 2883 2889 2891 2894 2938 2943 2945 2948 2996 2998 2999 3034", "structure_Å": "Al1 0.00 0.00 1.58; C2 -0.17 -2.56 2.95; H3 0.22 -3.59 2.97; H4 -0.27 -2.20 3.99; H5 -1.16 -2.55 2.48; N6 0.76 -1.68 2.19; C7 2.05 -1.66 2.92; H8 2.49 -2.67 2.97; H9 2.78 -1.00 2.40; H10 1.91 -1.28 3.94; C11 1.02 2.47 2.97; H12 0.88 3.56 3.01; H13 1.01 2.09 4.01; H14 1.99 2.25 2.52; N15 -0.08 1.84 2.19; C16 -1.35 2.19 2.88; H17 -1.50 3.28 2.87; H18 -2.20 1.70 2.38; H19 -1.31 1.85 3.93; H20 3.10 1.26 1.36; Ni(s) 0.30 0.05 -0.93; Al(s) -1.94 -0.44 0.12; Al(s) 0.87 -2.10 0.15; Al(s) -0.06 2.24 0.12; Al(s) 2.45 0.49 0.01"}}, "notes": ["No barrier was sought between the gas and its adsorbed state."], "run_times": ["a search for a fragment's poses with the learned potential PET-MAD (104 atoms): 801 s on 16 vCPUs (Intel Xeon).", "a search for a step's saddles with the learned potential PET-MAD (104 atoms): 1,244 s on 16 vCPUs (AMD EPYC).", "rev-vdW-DF2 search for a saddle and its ends in our DFT code, with the learned potential PET-MAD choosing the steps (104 atoms): 687 s on 16 vCPUs (Intel Xeon).", "rev-vdW-DF2 relaxation of a slab in our DFT code (84 atoms): 53 s on 16 vCPUs (Intel Xeon).", "rev-vdW-DF2 single point on a slab in our DFT code, with a search for lower electronic states, 3 runs (84 to 104 atoms): 37 to 280 s each on 16 vCPUs (AMD EPYC, Intel Xeon).", "r²SCAN+rVV10 single point on a slab in our DFT code, with a search for lower electronic states, 2 runs (84 to 104 atoms): 119 to 130 s each on 16 vCPUs (AMD EPYC).", "optB88-vdW single point on a slab in our DFT code, with a search for lower electronic states, 2 runs (84 to 104 atoms): 40 to 73 s each on 16 vCPUs (AMD EPYC, Intel Xeon).", "RPBE single point on a slab in our DFT code, with a search for lower electronic states, 2 runs (84 to 104 atoms): 44 to 49 s each on 16 vCPUs (Intel Xeon).", "searches for saddles and their ends with a learned potential, and not DFT (104 atoms): 13 s on one shared H100.", "rev-vdW-DF2 force constants of an adsorbate by finite differences in our DFT code, 4 runs (104 atoms): 330 to 651 s each on 16 vCPUs (AMD EPYC, Intel Xeon)."]}